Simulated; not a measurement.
{"formula": "LiTl2AlF6", "space_group": "Fm-3m", "property": "relaxed structure and formation energy", "method": {"name": "r²SCAN", "program": "our DFT code", "known_error": "On oxides and halides in our tests, it missed measured formation enthalpies by 0.07 eV per atom and volumes by 1% on average. Its competing phases and elements may have used any of our builds. Put on one zero, their energies agreed within 0.13 meV per atom in nine of ten, but about one magnetic run in fifty ended in another state."}, "notes": ["A learned potential took the relaxation's first steps, and DFT finished it. No distortion of lower symmetry was looked for, except any that an order of spins or orbitals brings, so the crystal may be unstable against one.", "The values with spin–orbit coupling rest on a further run, with no atom moved. All the others leave it out. In our tests on six compounds, our DFT code and VASP differed by 0.01 eV per atom on average in the coupling's effect on the formation energy.", "The hull is built from a list of measured and predicted phases of these elements, in the same method. Most of those were relaxed by a learned potential and then loosely by DFT, which in a few left the potential's cell as it was.", "Without spin–orbit coupling, which lowers free atoms of Tl, Pb, Bi and Po, the cohesive energy is too high.", "The formation energy is relative to bcc Li, hcp Tl, fcc Al and F₂ molecules.", "Without spin–orbit coupling, the gap in r²SCAN of a halide of Tl or Pb is typically about 10% too narrow.", "With spin–orbit coupling a gap in r²SCAN is usually too narrow, so it needn't be nearer the real one than the gap without."], "structure": {"cell": {"a": 8.141}, "sites": [["Li", "4a", 0, 0, 0], ["Tl", "8c", 0.25, 0.25, 0.25], ["Al", "4b", 0.5, 0.5, 0.5], ["F", "24e", 0.2745, 0, 0]], "relaxed_in": "r²SCAN", "before_relaxation": {"source": "a calculated one from the Alexandria database", "space_group": "Fm-3m", "cell": {"a": 8.277}, "sites": [["Li", "4a", 0, 0, 0], ["Tl", "8c", 0.25, 0.25, 0.25], ["Al", "4b", 0.5, 0.5, 0.5], ["F", "24e", 0.2752, 0, 0]]}}, "values": {"formation_energy_eV_per_atom": -2.967, "energy_above_hull_meV_per_atom": 21, "cohesive_energy_eV_per_atom": 4.43, "band_gap_eV": 4.87, "gap_is_direct": true, "least_direct_gap_eV": 4.87, "density_g_per_cm3": 6.85, "volume_Å3_per_atom": 13.49, "magnetic_order": "none", "formation_energy_with_spin_orbit_eV_per_atom": -2.928, "band_gap_with_spin_orbit_eV": 4.62, "least_direct_gap_with_spin_orbit_eV": 4.62, "dimensions_of_bonding": 3, "is_polar": false, "nearest_neighbours_Å": {"Al–F": 1.84, "Li–F": 2.23, "Tl–F": 2.89}, "neighbours": {"Li": "6 F at 2.23 Å [LiF₆ octahedron]", "Tl": "12 F at 2.89 Å [TlF₁₂ cuboctahedron]", "Al": "6 F at 1.84 Å [AlF₆ octahedron]", "F": "1 Al at 1.84 Å, 1 Li at 2.23 Å and 4 Tl at 2.89 Å"}, "shortest_distances_of_other_pairs_Å": {"Li–Tl": 3.53, "Tl–Al": 3.53}, "lowest_mixture_of_other_formulas": [{"formula": "Tl3AlF6", "space_group": "Pnma", "share_of_atoms": 0.667, "formation_energy_eV_per_atom": -2.735, "structure_is_by_analogy": true}, {"formula": "Li3AlF6", "space_group": "C2/c", "share_of_atoms": 0.333, "formation_energy_eV_per_atom": -3.476, "structure_is_from": "the Materials Project"}], "energy_above_that_mixture_meV_per_atom": 15}, "notes_on_the_results": {"notes": ["Through its 6 F, Li shares faces with 8 Tl, and corners with 6 Al. Through its 12 F, Tl shares faces with 4 Li, 6 Tl and 4 Al, and corners with 12 Tl. Through its 6 F, Al shares faces with 8 Tl, and corners with 6 Li.", "The crystal lies 21 meV per atom above another structure of this formula, one from our own calculations in space group R-3m. That structure has a formation energy of −2.988 eV per atom and 13.7 Å³ per atom, and is listed with 20 atoms in its primitive cell. On its own mesh of k-points, that structure's gap is 5.3 eV in r²SCAN.", "No moments survive from a start with parallel spins.", "The band gap is direct, at X."]}, "run_times": {"relaxation_and_ground_state": ["The learned potential PET-MAD, first guess at the structure, which DFT may not use (10 atoms): 10 s on 4 vCPUs (Intel Xeon).", "Our DFT code, r²SCAN single point, 2 runs (10 atoms, 4×4×4 k-mesh): 5 s and 7 s (spin-polarised) on 4 vCPUs (Intel Xeon).", "Our DFT code, r²SCAN relaxation, 2 runs (10 atoms): 7 s (7×7×7 k-mesh, 2 steps) and 9 s (4×4×4 k-mesh, 5 steps) on 4 vCPUs (Intel Xeon).", "Our DFT code, r²SCAN single point with band energies, 3 runs (10 atoms, 4×4×4 k-mesh): from 5 s (bands at 12 k-points) to 7 s (bands at 33 k-points) on 4 vCPUs (Intel Xeon), summing to 18 s.", "Our DFT code, r²SCAN+SOC single point with band energies (10 atoms, 4×4×4 k-mesh, bands at 8 k-points): 9 s on 4 vCPUs (Intel Xeon).", "Our DFT code, r²SCAN+SOC single point with band energies (10 atoms, 4×4×4 k-mesh, with a search for the band edges over many further k-points): 4 s on 16 vCPUs (Intel Xeon).", "Together these used 5.4 vCPU-minutes."]}}